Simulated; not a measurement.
{"formula": "Zr6IrZn", "space_group": "R-3", "property": "relaxed structure and formation energy", "method": {"name": "r²SCAN", "program": "dft", "known_error": "On alloys and other crystals with few anions or none in our tests, it missed measured formation enthalpies by 0.05 eV per atom and volumes by 1.5% on average. Its competing phases and elements may have used any of our builds. Put on one zero, their energies agreed within 0.13 meV per atom in nine of ten, but about one magnetic run in fifty ended in another state."}, "notes": ["The values with spin–orbit coupling rest on a further run, with no atom moved. All the others leave it out.", "The hull is built from a list of measured and predicted phases of these elements, in the same method. Most of those were relaxed by a learned potential and then loosely by DFT, which in a few left the potential's cell as it was.", "In our tests the cohesive energies of 22 transition metals missed by 0.4 eV per atom on average, and a compound carries its elements' errors in proportion.", "The states at the Fermi level are averaged over about 0.1 eV.", "The formation energy is relative to ω-Zr (lower in r²SCAN than its usual form), fcc Ir and hcp Zn.", "Our list of phases has no other structure of this formula, so none was compared."], "values": {"formation_energy_eV_per_atom": -0.288, "energy_above_hull_meV_per_atom": 80, "cohesive_energy_eV_per_atom": 5.63, "band_gap_eV": 0.0, "states_at_fermi_level_per_eV_per_atom": 1.06, "unenhanced_sommerfeld_coefficient_mJ_per_K2_per_mol_of_atoms": 2.5, "density_g_per_cm3": 8.16, "volume_Å3_per_atom": 20.46, "magnetic_order": "none", "formation_energy_with_spin_orbit_eV_per_atom": -0.289, "band_gap_with_spin_orbit_eV": 0.0, "states_at_fermi_level_with_spin_orbit_per_eV_per_atom": 1.05, "dimensions_of_bonding": 3, "is_polar": false, "nearest_neighbours_Å": {"Zr–Zr": 2.7, "Zr–Ir": 2.82, "Zr–Zn": 3.02}, "neighbours": {"Zr": "10 Zr (2 at 2.70 to 2.82 and 8 at 3.25 to 3.61 Å), 2 Ir at 2.82 and 3.27 Å and 2 Zn at 3.02 and 3.14 Å", "Ir": "12 Zr (6 at 2.82 and 6 at 3.27 Å) [distorted icosahedron]", "Zn": "12 Zr (6 at 3.02 and 6 at 3.14 Å) [icosahedron]"}, "lowest_mixture_of_other_formulas": [{"formula": "Zr2Ir", "space_group": "Pnma", "share_of_atoms": 0.375, "formation_energy_eV_per_atom": -0.765, "structure_is_from": "Alexandria"}, {"formula": "Zr", "share_of_atoms": 0.375}, {"formula": "ZrZn", "space_group": "Pm-3m", "share_of_atoms": 0.25, "formation_energy_eV_per_atom": -0.322, "structure_is_from": "the Materials Project"}], "energy_above_that_mixture_meV_per_atom": 80}, "structure": {"cell": {"a": 7.982, "c": 8.902}, "sites": [["Zr", "18f", 0.0072, 0.2406, 0.235], ["Ir", "3a", 0, 0, 0], ["Zn", "3b", 0, 0, 0.5]], "relaxed_in": "r²SCAN", "before_relaxation": {"source": "a calculated one from the Alexandria database", "space_group": "R-3", "cell": {"a": 7.97, "c": 8.994}, "sites": [["Zr", "18f", 0.0066, 0.2418, 0.2379], ["Ir", "3a", 0, 0, 0], ["Zn", "3b", 0, 0, 0.5]]}}, "notes_on_the_results": {"notes": ["DFT reaches this structure both by itself and after a learned potential has taken the relaxation's first steps. No distortion of lower symmetry was looked for, except any that an order of spins or orbitals brings, so the crystal may be unstable against one.", "No lower state came from starting with parallel or opposed spins."]}, "run_times": {"relaxation_and_ground_state": ["The learned potential PET-MAD, first guess at the structure, which DFT may not use (8 atoms): 14 s on 4 vCPUs (Intel Xeon).", "r²SCAN single point, 10 runs (8 atoms): from 9 s (196 k-points, light settings) to 24 s (196 k-points, spin-polarised, light settings) on 4 vCPUs (AMD EPYC), summing to 2.8 min.", "r²SCAN single point, 8 runs (spin-polarised, light settings): from 8 s (16 atoms, 98 k-points) to 29 s (8 atoms, 196 k-points) on 16 vCPUs (AMD EPYC), summing to 1.7 min.", "r²SCAN relaxation (8 atoms, 250 k-points, 7 steps): 10 s on 16 vCPUs (AMD EPYC).", "r²SCAN relaxation (8 atoms, 108 k-points, 4 steps): 15 s on 4 vCPUs (AMD EPYC).", "r²SCAN single point with band energies (8 atoms, 275 k-points, bands at 266 k-points): 12 s on 16 vCPUs (AMD EPYC).", "r²SCAN single point with density of states (8 atoms, 128 k-points, 1,024-point k-mesh for the density of states): 12 s on 16 vCPUs (AMD EPYC).", "r²SCAN+SOC single point with density of states (8 atoms, 128 k-points, 1,024-point k-mesh for the density of states): 23 s on 16 vCPUs (AMD EPYC).", "Together these used 56 vCPU-minutes."]}}